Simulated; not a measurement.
{"formula": "C10H22", "space_group": "P-1", "property": "effective masses", "method": {"name": "r²SCAN+rVV10 without spin–orbit coupling or phonons, as the bare bands' conductivity masses, averaged over each edge's carriers at 300 K", "program": "The DFT code and BoltzTraP2 26.3.1"}, "notes": ["A carrier's mass is the harmonic mean over directions.", "The distance to the next band is the least at one k-point, among the states within 0.1 eV of the edge.", "Coordinates of k are in the reciprocal axes of the conventional cell.", "The remaining notes are on the crystal's structure and ground state.", "In a crystal of molecules, the gap in r²SCAN+rVV10 was typically 35 to 45% narrower than by G₀W₀ in our tests."], "caution": "Some of these results are doubtful; see the notes after them.", "values": {"electron_mass_mₑ": 2.7, "electron_masses_by_direction_mₑ": {"at 21° from [110]": 1.3, "at 17° from [1−10]": 4.1, "at 10° from the normal to the ab plane": 8.8}, "electron_density_of_states_mass_mₑ": 3.5, "effective_density_of_conduction_states_at_300_K_per_cm3": 1.6e+20, "conduction_bottom_at": "Γ", "distance_to_the_next_conduction_band_eV": 0.15, "hole_mass_mₑ": 4.2, "hole_masses_by_direction_mₑ": {"at 14° from [111]": 2.3, "at 34° from [11−1]": 5.4, "at 14° from [1−10]": 10}, "hole_density_of_states_mass_mₑ": 10, "effective_density_of_valence_states_at_300_K_per_cm3": 8.2e+20, "valence_top_at": "zone-boundary point k = (0.5, 0.5, 0)", "distance_to_the_next_valence_band_eV": 0.0}, "structure": {"cell": {"a": 4.006, "b": 4.512, "c": 13.366, "alpha": 86.04, "beta": 81.06, "gamma": 76.48}, "sites": [["C", "2i", 0.0442, 0.389, 0.0441], ["C", "2i", 0.082, 0.5442, 0.138], ["C", "2i", 0.1738, 0.3219, 0.2257], ["C", "2i", 0.2066, 0.4769, 0.3203], ["C", "2i", 0.3094, 0.2512, 0.4062], ["H", "2i", 0.0409, 0.3653, 0.6544], ["H", "2i", -0.0224, 0.1855, 0.2445], ["H", "2i", 0.1561, 0.743, 0.9366], ["H", "2i", 0.1608, 0.2902, 0.8376], ["H", "2i", 0.1205, 0.1098, 0.4276], ["H", "2i", 0.2808, 0.6779, 0.1185], ["H", "2i", 0.2862, 0.2219, 0.02], ["H", "2i", 0.3276, 0.3661, 0.4737], ["H", "2i", 0.3971, 0.6186, 0.3009], ["H", "2i", 0.4187, 0.1586, 0.2016], ["H", "2i", 0.4388, 0.9024, 0.6163]], "relaxed_in": "r²SCAN+rVV10", "starting_structure": "a measured one from the Crystallography Open Database"}, "ground_state": {"method": "r²SCAN+rVV10", "program": "dft", "energy_above_hull_meV_per_atom": 29, "magnetic_order": "none"}, "notes_on_the_results": {"notes": ["A check of the slopes at some points suggests that the interpolation makes the holes about 11% too heavy.", "The remaining notes are on the crystal's structure and ground state.", "Its volume ends 9% smaller than in the measured structure from which it began. The calculation leaves out thermal and zero-point expansion."], "on_the_method": {"known_error": "We have no test on crystals of molecules or on bands as narrow as its holes', whose masses depend strongly on the functional, and whose real carriers often hop as small polarons."}}, "run_times": {"this_property": ["r²SCAN+rVV10 single point with band energies, 5 runs (32 atoms, 40 k-points): from 7 s (bands at 127 k-points) to 15 s (bands at 320 k-points) on 16 vCPUs (AMD EPYC), summing to 53 s.", "BoltzTraP2, band interpolation and Boltzmann transport (32 atoms, 8 bands, 658 irreducible k-points): 12 s on 4 vCPUs (AMD EPYC).", "Together these used 15 vCPU-minutes."]}}